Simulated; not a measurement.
{"formula": "BaMg2Ge2", "space_group": "I4/mmm", "property": "shifts of the vibrations at Γ with pressure", "method": {"name": "harmonic modes at Γ, from force constants by perturbation theory in r²SCAN, in cells with 2% less and more volume, with the shape and atoms relaxed", "program": "The DFT code, with our own scripts for the modes and their slopes", "known_error": "In our only test on a metal, Sb, the slope was nearly twice the measured one, while in 14 insulators without moments, half of 62 measured slopes, all under 10 cm⁻¹ per GPa, were met within 0.4."}, "notes": ["A Grüneisen parameter is −d ln ν/d ln V, and a slope is that times the frequency over the bulk modulus, both at zero pressure and 0 K.", "In our tests, two codes' Grüneisen parameters differed by up to 0.15 for lines above 170 cm⁻¹, and mostly by up to 0.4 for those from 90 to 150, and none under 90 was compared. For a line near 90 cm⁻¹ that pressure softens fast, they were −5.9 and −4.4.", "In our tests on 20 non-magnetic metals in r²SCAN, 1.5 times the k-points along each axis changed the highest line's Grüneisen parameter by 3% or less in 18, and by 10 and 14% in the other two.", "The k-points can move a metal's low modes far: in our tests a denser mesh raised one by half in one metal, and made a large imaginary one real in another."], "caution": "Some of these results are doubtful; see the notes after them.", "values": {"highest_mode_slope_cm-1_per_GPa": 5.8, "highest_mode_gruneisen_parameter": 1.01, "least_gruneisen_parameter_of_modes_from_50_cm-1": 1.01, "modes": [{"frequency_cm-1": 81, "symmetry": "Eg", "allowed_in": "Raman", "gruneisen_parameter": 1.1, "slope_cm-1_per_GPa": 1.9, "kinetic_energy_and_motion": "Ge 92%"}, {"frequency_cm-1": 92, "symmetry": "A2u", "allowed_in": "infrared", "gruneisen_parameter": 1.2, "slope_cm-1_per_GPa": 2.4, "kinetic_energy_and_motion": "Ba 55%, Ge 44%"}, {"frequency_cm-1": 94, "symmetry": "Eu", "allowed_in": "infrared", "gruneisen_parameter": 2.1, "slope_cm-1_per_GPa": 4.2, "kinetic_energy_and_motion": "Ba 58%, Ge 34%"}, {"frequency_cm-1": 194, "symmetry": "A1g", "allowed_in": "Raman", "gruneisen_parameter": 2.1, "slope_cm-1_per_GPa": 8.5, "kinetic_energy_and_motion": "Ge 100%; stretches Ge–Ge"}, {"frequency_cm-1": 211, "symmetry": "B1g", "allowed_in": "Raman", "gruneisen_parameter": 1.34, "slope_cm-1_per_GPa": 5.9, "kinetic_energy_and_motion": "Mg 100%; stretches Mg–Ge"}, {"frequency_cm-1": 218, "symmetry": "Eu", "allowed_in": "infrared", "gruneisen_parameter": 1.53, "slope_cm-1_per_GPa": 7.0, "kinetic_energy_and_motion": "Mg 78%, Ge 22%; stretches Mg–Ge"}, {"frequency_cm-1": 261, "symmetry": "Eg", "allowed_in": "Raman", "gruneisen_parameter": 1.47, "slope_cm-1_per_GPa": 8.1, "kinetic_energy_and_motion": "Mg 92%; stretches Mg–Ge"}, {"frequency_cm-1": 272, "symmetry": "A2u", "allowed_in": "infrared", "gruneisen_parameter": 1.01, "slope_cm-1_per_GPa": 5.8, "kinetic_energy_and_motion": "Mg 84%; stretches Mg–Ge"}], "bulk_modulus_GPa": 48, "percent_change_of_axes_for_1_percent_of_volume": {"a": 0.29, "c": 0.42}}, "structure": {"cell": {"a": 4.666, "c": 11.353}, "sites": [["Ba", "2a", 0, 0, 0], ["Mg", "4d", 0, 0.5, 0.25], ["Ge", "4e", 0, 0, 0.3839]], "relaxed_in": "r²SCAN", "starting_structure": "a measured one from the Crystallography Open Database"}, "ground_state": {"method": "r²SCAN", "program": "dft", "energy_above_hull_meV_per_atom": 0, "magnetic_order": "none"}, "notes_on_the_results": {"notes": ["If it's really a metal, free electrons largely hide the infrared lines.", "A separate calculation of its harmonic spectrum, by frozen waves, found no imaginary mode at its own wavevectors."]}, "run_times": {"this_property": ["r²SCAN relaxation in a fixed cell, 5 runs (5 atoms, 864 k-points): from 6 s to 8 s (both of those: 2 steps) on 16 vCPUs (AMD EPYC), summing to 36 s.", "r²SCAN DFPT Γ-point phonons with their ground state, 3 runs (5 atoms, 864 k-points): 1.8 to 2.1 min each on 16 vCPUs (AMD EPYC), summing to 6.0 min.", "Together these used 1.7 vCPU-hours."]}}